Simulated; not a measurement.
{"formula": "Ag2CoF5", "space_group": "Pbam", "property": "plasma frequency and Fermi velocity", "method": {"name": "r²SCAN+U+rVV10 (U = 2.3 eV on Co)", "program": "The DFT code and BoltzTraP2 26.3.1", "known_error": "In our tests on 28 metals, its plasma frequencies missed the measured ones by 13% in the median and were mostly too high, most of all in the magnets Fe and FeSn, at 1.7 and 2.6 times the measured."}, "notes": ["BoltzTraP2 interpolated the bands from 484 irreducible k-points. The sums over the Fermi surface are at 300 K, without spin–orbit coupling. The plasma frequency is Drude's, unscreened. All electrons are taken to have one mean free path λ, which isn't calculated. Correlations that make electrons heavier are left out.", "These figures depend on the U, and this method can leave a real Mott insulator metallic.", "These are the figures of the magnetic order that is given, and can change much with that order.", "The remaining notes are on the crystal's structure and ground state.", "r²SCAN+U+rVV10 can choose the wrong magnetic order, or give one to a crystal that really has none."], "caution": "The crystal's structure or ground state is in some doubt; see the notes after the results.", "structure": {"cell": {"a": 6.363, "b": 9.529, "c": 3.18}, "sites": [["Ag", "4g", 0.0279, 0.3287, 0], ["Co", "2b", 0, 0, 0.5], ["F", "2d", 0, 0.5, 0.5], ["F", "4g", 0.1586, 0.0787, 0], ["F", "4h", 0.151, 0.8177, 0.5]], "relaxed_in": "r²SCAN+U+rVV10 (U = 2.3 eV on Co)", "starting_structure": "a calculated one from the Alexandria database"}, "values": {"plasma_frequency_eV": 0.95, "rms_fermi_velocity_1e5_m_per_s": 0.79, "resistivity_times_mean_free_path_1e-16_ohm_m2": 49.4, "lowest_plasma_frequency_eV": 0.42, "highest_plasma_frequency_eV": 1.38, "resistivity_times_mean_free_path_along_best_axis_1e-16_ohm_m2": 25.6, "resistivity_times_mean_free_path_along_worst_axis_1e-16_ohm_m2": 153, "spin_polarisation_of_current_percent": -100}, "ground_state": {"method": "r²SCAN+U+rVV10", "program": "dft", "energy_above_hull_meV_per_atom": 21, "magnetic_order": "ferromagnetic"}, "notes_on_the_results": {"notes": ["The plasma frequency is 1.38 eV along c, 0.77 along b and 0.42 along a, with a root mean square of 0.95.", "The resistivity times λ is 25.6 × 10⁻¹⁶ Ω m² along c, 66.3 along b and 153 along a, with a harmonic mean of 49.4.", "The mean plasma frequency is 0.00 eV for the majority spin and 0.95 eV for the minority spin, which add in squares. In these sums the two spins have 0.00 and 0.66 states per eV and atom. With one relaxation time, the current's spin polarisation is 100%, in favour of the minority spin.", "The remaining notes are on the crystal's structure and ground state.", "The crystal comes out as a metal with its U, which suits insulators: a U favours moments, and an order of charges or orbitals that would open a gap can be missed."]}, "run_times": {"this_property": ["r²SCAN+U+rVV10 single point with band energies, 6 runs (16 atoms, 480 k-points, spin-polarised): from 25 s (bands at 242 k-points) to 53 s (bands at 320 k-points) on 16 vCPUs, summing to 3.9 min.", "BoltzTraP2, band interpolation and Boltzmann transport, 3 runs (16 atoms, 8 bands): from 4 s (84 irreducible k-points) to 5 s (484 irreducible k-points) on 4 vCPUs (AMD EPYC), summing to 13 s.", "Together these used 63 vCPU-minutes."]}}